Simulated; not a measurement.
{"fragment": "AlH3", "formula": "AlH3", "face": "NiAl(100)", "about": "Part of a network of reactions for the thermal atomic layer deposition of NiAl on itself. The slab was cut from the crystal at rev-vdW-DF2's lattice (a = 2.881 Å), and is 8.6 Å thick, with its lowest 57% of atoms held and Al outermost. In rev-vdW-DF2 its surface energy is 26% above that of the lowest face that was tried, (110), at chemical potentials midway between those of the film's equilibria with its two neighbouring solids. In rev-vdW-DF2's tests of this slab with Cl, CO and an adatom, a finer k-mesh than the energies' moved an energy of adsorption by up to 0.02 eV (1.4%), a wider cell (where the site was the same) by 0.007 eV (0.4%), and more held layers by 0.03 eV (1.9%), where the percentages are of those energies' mean size.", "method": "Plane-wave PAW DFT. rev-vdW-DF2 made the structures and vibrations, from starts that learned potentials proposed, and r²SCAN+rVV10, optB88-vdW and RPBE are single points on those structures. optB88-vdW is close kin to rev-vdW-DF2, so their agreement shows little, and RPBE has no dispersion, so it binds large fragments too weakly. A star marks what is adsorbed. Each fragment is alone in its cell on a clean face, where a film that grows is crowded and rough. Energies are electronic, with no zero-point energy unless they say so. The slab is Al48Ni36, with its lowest 48 atoms held, in a cell of 1.00 nm² by 25 Å, with a dipole correction. Its k-mesh is 2×2 shifted for structures and 3×3 shifted for energies, which are extrapolated from a Gaussian smearing of 0.2 eV. Each energy had a search for lower electronic states. rev-vdW-DF2's also tested for a magnet, and the other methods have spin only where it found one. Free molecules and solids were relaxed in rev-vdW-DF2 too, in cells and meshes of their own, and each method has one cutoff for them and the slab. Atoms count as bonded within 1.22 times the sum of their covalent radii plus 0.1 Å, and hollows of different stacking aren't told apart. Wavenumbers are with the slab held still, so by the reduced mass the stretch of a bond to one of its atoms is too low, by up to about half where that atom is much the lighter.", "search": "The learned potential PET-MAD relaxed 32 starts, which were made by docking it at random sites. It then tried 16 changes to the lowest. Another learned potential relaxed 96 more starts. DFT relaxed 3 of the proposed structures.", "known_errors": ["Against 9 binding energies of H, O and small molecules on Ru, Rh and Ir, derived from measurements, the mean absolute error was 0.33 eV (29% of the mean size) in rev-vdW-DF2, 0.49 (43%) in r²SCAN+rVV10, 0.33 (29%) in optB88-vdW and 0.29 (25%) in RPBE. In rev-vdW-DF2, all of them were too strong. RPBE's error is mostly that of NH₃ and two alkanes, which it binds too weakly or not at all. In rev-vdW-DF2, 7 differences between them of over 0.2 eV (0.61 on average) were 25% off, and 100% had the right sign. So rev-vdW-DF2 missed our pass mark (0.2 eV and 25%, with differences under 50% off and 85% right in sign). Trends between faces are barely tested. No measured case had a halogen, a precursor or a large ligand, or was on Mo or a compound.", "In all 26 whole reactions that were checked against tabulated enthalpies (of metal halides, carbonyls and RuO₄), all four methods put the way from the gaseous precursor to the film too far uphill, by a mean 1.6 to 1.9 eV a molecule (47% to 57% of the mean size). Their spread doesn't show this error, and how it's shared among the steps is unknown.", "A random 75 early fragments were searched again, about three times as hard and from another seed. In rev-vdW-DF2 that found a state over 0.1 eV lower (3% of a mean formation energy) in 6 of them, by at most 0.8 eV. The larger ones among them had had about 50 to 65 starts on PET-MAD, where later ones have 112."], "first_starts_that_became_something_else_on_PET-MAD": {"AlH2* + H*": 8}, "adsorption_energy_eV": {"reaction": "AlH3(g) → AlH3*", "rev-vdW-DF2": -2.88, "r²SCAN+rVV10": -3.23, "optB88-vdW": -2.82, "RPBE": -2.38, "range": "0.85 eV, 30% of their mean size (0.41 eV without RPBE)", "signs": "agree"}, "formation_energy_eV": {"reaction": "Al(solid) + 1.5 H2(g) → AlH3*", "rev-vdW-DF2": -1.5, "r²SCAN+rVV10": -1.69, "optB88-vdW": -1.61, "RPBE": -1.09, "range": "0.60 eV, 41% of their mean size (0.19 eV without RPBE)", "signs": "agree"}, "desorption": {"about": "Whole, by detailed balance with an ideal gas, assuming that every collision sticks with no barrier, on 15 sites a nm². It may react sooner. The adsorbate's atoms vibrate harmonically on a rigid slab, with imaginary modes and those under 50 cm⁻¹ raised to that, which understates the entropy of what is loosely bound.", "°C": [200, 300, 400], "rev-vdW-DF2_zero_point_change_on_adsorbing_eV": 0.1, "free_energy_of_adsorption_at_10_Pa_eV": {"rev-vdW-DF2": [-1.6, -1.34, -1.08], "r²SCAN+rVV10": [-1.95, -1.69, -1.44], "optB88-vdW": [-1.54, -1.28, -1.02], "RPBE": [-1.1, -0.84, -0.58]}, "log10_rate_constant_per_s": {"rev-vdW-DF2": [-12.9, -7.7, -4.0], "r²SCAN+rVV10": [-16.6, -10.7, -6.7], "optB88-vdW": [-12.2, -7.1, -3.6], "RPBE": [-7.5, -3.3, -0.3], "range": [9.1, 7.4, 6.4], "range_without_RPBE": [4.4, 3.6, 3.1]}}, "in_rev-vdW-DF2": {"bonded": "Al to 4 Al and 1 Ni; H to 1 Al (×3)", "bonds_to_the_slab_Å": {"Al1–Al(s)": [2.55, 2.74, 2.74, 2.78], "Al1–Ni(s)": [2.88], "H2–Al(s)": [1.69], "H3–Al(s)": [1.78], "H4–Al(s)": [1.69]}, "own_bonds_Å": {"Al1–H2": 1.87, "Al1–H3": 1.77, "Al1–H4": 1.87}, "bader_charge_e": -1.47, "bader_charges_e": {"Al1": 1.0, "H2": -0.82, "H3": -0.82, "H4": -0.82}, "work_function_eV": {"clean": 4.22, "with_it": 4.25}, "d_band_centre_of_the_bonded_atoms_when_clean_eV": -1.98, "largest_move_of_a_slab_atom_Å": 0.17, "wavenumbers_cm-1": "175 216 248 538 630 743 930 950 1115 1190 1385 1393", "poses_and_their_eV_above_it_on_the_structures_mesh": [["Al to 4 Al and 1 Ni; H to 1 Al (×3)", 0.0], ["Al to 4 Al; H to 1 Al (×2)", 0.13]], "structure_Å": "Al1 0.00 0.00 1.67; H2 0.15 -1.86 1.65; H3 -1.73 -0.35 1.74; H4 -0.57 1.78 1.66; Ni(s) -0.15 -0.03 -1.20; Al(s) 0.24 -2.15 -0.01; Al(s) -0.60 2.08 0.00; Al(s) 1.96 0.40 0.08; Al(s) -2.21 -0.44 0.04"}, "run_times": ["a search for a fragment's poses with the learned potential PET-MAD (88 atoms): 177 s on 16 vCPUs (AMD EPYC).", "relaxations with a learned potential, and not DFT (88 atoms): 16 s on one shared H100.", "rev-vdW-DF2 relaxation of a slab, 4 runs (84 to 88 atoms): 43 to 87 s each on 16 vCPUs (AMD EPYC, Intel Xeon).", "rev-vdW-DF2 single point on a slab, with a search for lower electronic states, 3 runs (84 to 88 atoms): 25 to 516 s each on 16 vCPUs (AMD EPYC, Intel Xeon).", "r²SCAN+rVV10 single point on a slab, with a search for lower electronic states, 2 runs (84 to 88 atoms): 207 to 214 s each on 16 vCPUs (Intel Xeon).", "optB88-vdW single point on a slab, with a search for lower electronic states, 2 runs (84 to 88 atoms): 37 to 42 s each on 16 vCPUs (AMD EPYC).", "RPBE single point on a slab, with a search for lower electronic states, 2 runs (84 to 88 atoms): 29 to 58 s each on 16 vCPUs (AMD EPYC, Intel Xeon).", "rev-vdW-DF2 force constants of an adsorbate by finite differences in the DFT code (88 atoms): 365 s on 16 vCPUs (AMD EPYC)."]}